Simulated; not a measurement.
{"formula": "NaCu3TiTe4", "space_group": "P-43m", "property": "Bader charges", "method": {"name": "r²SCAN+rVV10, with Bader's analysis of the density", "program": "our DFT code", "known_error": "In our tests on over 100 crystals, our DFT code's and VASP's mean charges of an element differed by 0.01 e in the median, and by about 0.3 e at most, in perchlorates, where our DFT code's match a calculation with all the electrons."}, "notes": ["A Bader charge is not an oxidation state: in a salt it's usually smaller, and in an alloy it also counts how the atoms share the space.", "Our own script averages the atoms' charges, and gives any maximum of the density on a bond between two like atoms of a non-metal or metalloid to those atoms.", "The values leave out spin–orbit coupling.", "The remaining notes are on the crystal's structure and ground state.", "r²SCAN+rVV10 puts Cu's and Ag's filled d levels too high, so such a compound's gap is typically 0.6 to 1.1 eV too narrow, and can close."], "structure": {"cell": {"a": 6.218}, "sites": [["Na", "1a", 0, 0, 0], ["Cu", "3c", 0, 0.5, 0.5], ["Ti", "1b", 0.5, 0.5, 0.5], ["Te", "4e", 0.2619, 0.2619, 0.2619]], "relaxed_in": "r²SCAN+rVV10", "starting_structure": "a calculated one from the Open Quantum Materials Database"}, "values": {"mean_charges_e": {"Na": 0.82, "Cu": 0.21, "Ti": 1.46, "Te": -0.72}, "mean_basin_volumes_Å3": {"Na": 9.6, "Cu": 17.8, "Ti": 11.3, "Te": 41.5}}, "ground_state": {"method": "r²SCAN+rVV10", "program": "our DFT code", "energy_above_hull_meV_per_atom": 62, "magnetic_order": "none"}, "run_times": {"this_property": ["Our DFT code, r²SCAN+rVV10 single point with Bader charges (9 atoms, 256 k-points): 37 s on 4 vCPUs (Intel Xeon)."]}}